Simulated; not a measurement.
{"formula": "YAuOS", "space_group": "P222_1", "property": "spin–orbit splittings at the band edges", "method": {"name": "r²SCAN with spin–orbit coupling", "program": "dft", "known_error": "In our tests on 11 semiconductors with no atom heavier than tellurium, r²SCAN's split-off energies were typically 5% under the measured ones (in Carrier and Wei, arXiv:cond-mat/0403409), while its gaps are usually too narrow, and its spin splittings have had only one test against measurement (Sakano et al., arXiv:1205.3005)."}, "notes": ["The bands, and so the gap, were made self-consistent with spin–orbit coupling, with no atom moved.", "Coordinates of k are in the reciprocal axes of the conventional cell.", "The remaining notes are on the crystal's structure and ground state.", "In our tests on compounds of Rh, Ir, Pd, Pt or Au with oxygen or a halogen, the gap in r²SCAN was typically 30 to 50% narrower than HSE06's, which may itself be too wide."], "caution": "Some of these results are doubtful; see the notes after them.", "values": {"r²SCAN_gap_without_the_coupling_eV": 2.36, "r²SCAN_gap_with_the_coupling_eV": 2.27, "valence_top_at": "zone-boundary point k = (0.5, 0, 0.5)", "conduction_bottom_at": "near k = (0, 0.42, 0)", "valence_spin_splitting_meV": 0, "valence_spin_splitting_coefficient_α_eV_Å": 0.23, "conduction_spin_splitting_meV": 5, "conduction_spin_splitting_coefficient_α_eV_Å": 0.2}, "structure": {"cell": {"a": 5.63, "b": 10.704, "c": 5.626}, "sites": [["Y", "2c", 0, 0.401, 0.25], ["Y", "2d", 0.5, 0.599, 0.25], ["Au", "2a", 0.6845, 0, 0], ["Au", "2c", 0, 0.7796, 0.25], ["O", "2b", 0.2518, 0.5, 0], ["O", "2b", 0.7519, 0.5, 0], ["S", "4e", 0.2941, 0.2134, 0.4627]], "relaxed_in": "r²SCAN", "starting_structure": "a calculated one from the Open Quantum Materials Database"}, "ground_state": {"method": "r²SCAN", "program": "dft", "energy_above_hull_meV_per_atom": 84, "magnetic_order": "none"}, "notes_on_the_results": {"notes": ["Without the coupling, the conduction edge at the zone-boundary point k = (0, 0.5, 0) has three levels within 262 meV. With it, the second pair of levels there lies 109 meV higher than the first, and the third 331 meV higher. The closest fit to one threefold level has a split-off energy of 188 meV, with the reverse of the coupling's sign in p orbitals. That doesn't count as a value, since unrelated levels can fit an energy so far under their spread by chance.", "Without the coupling, the valence edge isn't a threefold level that lies clear of the other bands, so it gets no split-off energy.", "Spins at the valence edge: the band's two branches lie within 1 meV of each other. Near the zone-boundary point k = (0.5, 0, 0.5) they part by 2αk, with a linear coefficient α of 0.23 eV Å along [0 0 1] and next to nothing across it. The spins keep mostly to one axis, along [0 0 1]. Their component along it makes up 100% of their squared length, with each direction of k weighted by its splitting squared. Rashba's pattern makes up 0% of the spins' squared length, with the same weights.", "Spins at the conduction edge: the band's two branches lie 5.2 meV apart. The edge lies 0.049 Å⁻¹ from the zone-boundary point k = (0, 0.5, 0), where time reversal makes them meet, and 1.6 meV lower than the band there. Near that point they part by 2αk, with a linear coefficient α of 0.20 eV Å along [1 0 0], 0.12 along [0 0 1], and 0.05 at right angles to both. The edge's offset is partly in a direction with less splitting, and parts the levels only as 0.013 Å⁻¹ would at the largest α. The spins point towards the point or away from it, in a radial pattern, one way where k lies along [0 0 1] and the other way where it lies across that. Their component along any one axis makes up at most 73% of their squared length, with each direction of k weighted by its splitting squared. Rashba's pattern makes up 0% of the spins' squared length, with the same weights.", "The remaining notes are on the crystal's structure and ground state.", "The crystal's relaxation began in space group P2_1 with 16 atoms in the primitive cell, and ended within 0.03 Å of the higher symmetry of space group P222_1."]}, "run_times": {"this_property": ["r²SCAN+SOC single point with band energies (16 atoms, 36 k-points, with a search for the band edges over many further k-points): 2.2 min on 16 vCPUs (AMD EPYC)."]}}